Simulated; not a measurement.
{"subject": "Segregation of Cl to the coincidence interface of Cu(111) with O-terminated α-quartz SiO2(0001)", "series": ["Guests at the coincidence interface of Cu(111) with O-terminated α-quartz SiO2(0001), in which the guest changes", "Cl at the interfaces of Cu (fcc), in which the other material or the faces that meet changes"], "method": "Plane-wave PAW r²SCAN, at a cutoff of 540 eV, with no spin–orbit coupling, zero-point energy or entropy. The periodic cell has 138 sites and one guest for every 0.66 nm² of the interface, 8.8 Å from its images. Its size is fixed, and its second interface, whose atoms are held, is 14.3 Å away across the Cu. The learned potential PET-MAD proposed forms at the interface from 66 starts. r²SCAN relaxed 8 of those forms, mostly the likeliest to be lowest. The perfect crystal, in a cell of 108 sites, was searched likewise. The starts had the guest both on sites and in holes, and an atom that it replaces goes to the perfect crystal. A guest beside a vacancy wasn't tried, and a large one may lie lower there. Nor was it tried on the sites of the SiO2 or inside that, where it may lie lower. Relaxations ran to 0.015 eV/Å, looser than the program's default, on 6 k-points with a Gaussian smearing of 0.25 eV. Each energy is a single point on 36 k-points, at a smearing of 0.15 eV, with a search for lower electronic states, extrapolated to no smearing. In those the program solves a few k-points and interpolates to the rest, which isn't its default, and the search's trials take a coarser mesh. The other cells' meshes are about as dense. The other methods are such single points on r²SCAN's lowest structures, scaled to their own volume of Cu: PBEsol (510 eV, lengths × 0.9964) and RPBE (510 eV, lengths × 1.0269). Neighbours are an element's atoms up to 1.25 times as far as its nearest. A segregation energy is a form's energy less that of the guest's lowest form in the perfect crystal, so a negative one means that the interface binds it. Whether the guest would dissolve or precipitate isn't tested.", "known_errors": "In our tests on 6 cases at interfaces, twice the area moved the lowest segregation energy by 0.04 eV on average (8% of the mean size, and at most 0.11 eV), and the change in the work of separation by 0.07 eV on average (8% of the mean size, and at most 0.18 eV). Harder searches on other potentials found a form over 0.05 eV lower, in the bulk or at the interface, in none of 20 random cases, and on the faces in 4 of 20. None of those tests had a compound wire or SiO2. ", "lab_check": "Too few measurements could be compared to pass or fail our segregation energies at interfaces. Against the only one, a loosely measured enthalpy at Al's interface with Al₂O₃, r²SCAN bound the guest too weakly, by 57% of the measured size.", "clean_interface": {"method": "r²SCAN", "surface_cells_of_wire_and_partner": [4, 1], "angle_between_their_shortest_lattice_vectors_deg": 0.0, "wire_strain_percent": 0, "partner_principal_strains_percent": [2.8, 2.8], "wire_thickness_A": 14.3, "partner_thickness_A": 10.9, "wire_atoms_in_a_full_layer": 12, "wire_atoms_added_at_the_interface": 3, "wires_outer_layers": [{"atoms": 3, "spacing_from_the_partners_first_layer_A": 0.12}, {"atoms": 12, "spacing_from_the_partners_first_layer_A": 2.1}], "pairs_across_the_interface": {"Cu-O": {"shortest_A": 1.81, "within_2.38_A": {"pairs_per_nm2": 18.1, "mean_A": 1.93}}, "Cu-Si": {"shortest_A": 2.73, "within_2.92_A": {"pairs_per_nm2": 9.0, "mean_A": 2.76}}}, "work_of_separation_J_m2": 4.25, "parted_face": "The faces keep the interface's own arrangement or number of atoms, so they aren't both perfect.", "work_of_adhesion_against_a_perfect_face_J_m2": 3.77, "work_of_parting_one_layer_within_the_wire_J_m2": 3.17, "bonds_that_the_partners_bare_face_formed_A": {"O-O": [1.61, 1.61, 1.61]}, "found_by": "learned potentials' searches over translations and the number of the wire's atoms, with the lowest forms relaxed in r²SCAN. The orientation and termination were chosen, and the interface was kept sharp."}, "in_the_perfect_crystal": [{"form": "in place of Cu", "r²SCAN": {"site_without_the_guest": {"neighbours": "12 Cu at a mean 2.53 Å", "Voronoi_volume_A3": 11.4}, "guest_to_neighbours_A": {"Cu": [2.61, 2.61, 2.61, 2.61, 2.61, 2.61, 2.61, 2.61, 2.61, 2.61, 2.62, 2.62]}, "guest_Voronoi_volume_A3": 12.6, "largest_move_of_the_host_A": 0.09, "guest_Bader_charge_e": -0.61}}], "at_the_interface": [{"form": "in place of Cu, 0.3 Å from the plane", "such_places_per_nm2": 4.52, "r²SCAN": {"site_without_the_guest": {"neighbours": "10 Cu at a mean 2.50 Å and 4 O at a mean 3.39 Å", "Voronoi_volume_A3": 12.9}, "guest_off_that_site_A": 1.31, "guest_to_neighbours_A": {"Cu": [2.19, 2.37, 2.47, 2.59], "O": [2.88, 2.94, 2.96, 3.18, 3.2, 3.55, 3.56]}, "guest_Voronoi_volume_A3": 16.0, "largest_move_of_the_host_A": 0.26, "guest_Bader_charge_e": -0.57, "segregation_energy_eV": -2.21}}, {"form": "in place of Cu, 0.3 Å from the plane", "such_places_per_nm2": 4.52, "r²SCAN": {"site_without_the_guest": {"neighbours": "10 Cu at a mean 2.50 Å and 4 O at a mean 3.39 Å", "Voronoi_volume_A3": 12.8}, "guest_off_that_site_A": 1.35, "guest_to_neighbours_A": {"Cu": [2.19, 2.42, 2.43, 2.56], "O": [2.89, 2.91, 3.02, 3.08, 3.32, 3.37, 3.6]}, "guest_Voronoi_volume_A3": 16.0, "largest_move_of_the_host_A": 0.27, "guest_Bader_charge_e": -0.57, "segregation_energy_eV": -2.19}}, {"form": "interstitial, 0.2 Å from the plane, towards the SiO2", "such_places_per_nm2": 4.52, "r²SCAN": {"nearest_site_of_the_clean_cell_A": 1.99, "guest_to_neighbours_A": {"Cu": [2.2, 2.21, 2.49, 2.74], "O": [2.69, 2.75, 2.88, 3.01, 3.07, 3.11, 3.27, 3.34], "Si": [3.01, 3.09, 3.51]}, "guest_Voronoi_volume_A3": 13.8, "largest_move_of_the_host_A": 0.24, "guest_Bader_charge_e": -0.54, "segregation_energy_eV": -1.99}}, {"form": "off its site, 0.2 Å from the plane, with one Cu site left empty 1.5 Å away", "such_places_per_nm2": 4.52, "r²SCAN": {"site_without_the_guest": {"neighbours": "1 O at a mean 2.05 Å and 10 Cu at a mean 2.59 Å", "Voronoi_volume_A3": 11.9}, "guest_off_that_site_A": 1.53, "guest_to_neighbours_A": {"Cu": [2.17, 2.21], "O": [2.74, 2.8, 2.86, 3.26]}, "guest_Voronoi_volume_A3": 16.4, "largest_move_of_the_host_A": 0.84, "guest_Bader_charge_e": -0.51, "segregation_energy_eV": -1.61}}, {"form": "in place of Cu, 0.7 Å from the plane, towards the SiO2 (the roomiest site)", "such_places_per_nm2": 4.52, "r²SCAN": {"site_without_the_guest": {"neighbours": "2 O at a mean 1.81 Å and 4 Cu at a mean 2.66 Å", "Voronoi_volume_A3": 13.3}, "guest_to_neighbours_A": {"O": [1.9, 1.92], "Cu": [2.42, 2.48, 3.0, 3.01]}, "guest_Voronoi_volume_A3": 14.6, "largest_move_of_the_host_A": 0.18, "guest_Bader_charge_e": 0.18, "segregation_energy_eV": 0.18}}, {"form": "in place of Cu, 3.3 Å from the plane (the tightest site)", "such_places_per_nm2": 4.52, "r²SCAN": {"site_without_the_guest": {"neighbours": "12 Cu at a mean 2.52 Å", "Voronoi_volume_A3": 11.2}, "guest_off_that_site_A": 0.37, "guest_to_neighbours_A": {"Cu": [2.35, 2.36, 2.37, 2.59, 2.6, 2.6, 2.63, 2.66, 2.68, 2.75, 2.76]}, "guest_Voronoi_volume_A3": 12.3, "largest_move_of_the_host_A": 0.19, "guest_Bader_charge_e": -0.61, "segregation_energy_eV": 0.18}}], "lowest_form": {"segregation_energy_eV": {"r²SCAN": -2.21, "PBEsol": -1.96, "RPBE": -1.83}, "agreement": "The methods agree on the sign. In r²SCAN, PBEsol and RPBE the interface binds the guest. They span 0.38 eV, or 17% of the largest."}, "cohesion": {"method": "The cell is parted between its two materials by 13 Å of vacuum, with a dipole correction, and relaxed. The change in the work of separation is the guest's energy on the faces less that in its lowest form at the interface (Rice and Wang's measure), so a positive one strengthens it and a negative one embrittles it. This is ideal brittle parting, with no plasticity, and it matters only as far as the guest gathers there. r²SCAN relaxed 3 of the potential's forms on the faces. Some places that would also draw an added Cu atom out of the perfect crystal aren't counted for an added guest. The two materials stay joined at the cell's second interface.", "lab_check": "This sort missed its lab check, of the sign of a guest's effect on adhesion. With the guest in the lowest form that counted on either face, r²SCAN (in some cases r²SCAN+rVV10) had the right sign in 12 of 13 cases where it lowers a measured adhesion, and in 6 of 11 where it raises one (3 of 11 before we found values on oxides' faces unsound, and stopped counting them). With the guest kept on the wire's face those were 9 of 13 and 9 of 11. Most of the measurements are loose, and a bare face can be far more reactive than a real one.", "doubts": ["The bare oxygen-rich face is far more reactive than a real one, and the lowest way of pairing its oxygens wasn't searched for.", "Some of these results are doubtful; see the notes after them."], "with_the_guest_on_the_face_of_the_wire": {"form": "1.8 Å beyond the outermost plane of the face of Cu, which is only of adatoms, with one Cu site left empty 1.9 Å away", "r²SCAN": {"site_without_the_guest": {"neighbours": "5 Cu at a mean 2.42 Å"}, "guest_off_that_site_A": 1.95, "guest_to_neighbours_A": {"Cu": [2.2, 2.21]}, "largest_move_of_the_host_A": 1.38, "guest_Bader_charge_e": -0.56, "change_in_work_function_eV": 1.07, "segregation_energy_eV": -5.0}, "change_in_work_of_separation_eV_per_guest": {"r²SCAN": -2.78, "PBEsol": -2.79, "RPBE": -2.72}, "at_this_coverage": {"r²SCAN": {"J_m2": -0.67, "percent_of_the_clean_work": -15.8}}, "agreement": "The methods agree on the sign. In r²SCAN, PBEsol and RPBE it lowers the work of this parting, which may not be the easiest. They span 0.07 eV, or 3% of the largest."}, "with_the_guest_on_the_face_of_the_other_material": "No value is given. That parting may be the easier one.", "notes_on_the_results": {"doubts": ["The clean Cu parts more easily within itself, so this isn't where the joint would break, and its own atoms may also gain by staying on the other face."]}}, "structure": {"about": "The lowest form at the interface, relaxed in r²SCAN, in Å, from the guest outwards. The interface is normal to z.", "cell": [[7.585, 4.379, 0.0], [-7.585, 4.379, 0.0], [0.928, 1.624, 25.148]], "atoms": "Cl 0.00 0.00 0.00; Cu 0.84 -1.68 -1.14; Cu 2.11 0.72 -0.82; Cu -1.76 -1.54 -0.81; Cu -1.36 1.92 1.09; O 2.39 0.96 1.29; O -2.07 -1.69 1.23; O 0.28 2.72 1.12; Cu 0.77 2.85 -0.82; Cu -0.47 -0.81 -3.03; O -2.82 0.82 1.22; Cu 1.47 -2.62 1.05; O -1.05 0.02 3.02; Cu -3.03 0.69 -0.78; Si -2.37 -0.41 2.18; Cu 0.80 1.38 -2.92; Si 2.70 -0.36 2.16; O 2.97 -1.59 1.14; O 1.47 -0.77 3.14; Cu -1.79 2.90 -1.04; Cu -1.71 1.37 -2.95; O -0.12 -3.49 1.19; Cu 2.11 -0.78 -2.99; Cu 3.33 -1.52 -0.83; Cu -0.48 -3.74 -0.81; Si 0.13 -0.50 4.00; Cu -2.95 -0.77 -2.93; Cu 0.82 -3.03 -3.07; Cu 3.96 1.80 1.09; Cu -1.68 -2.96 -2.93; Si 0.16 3.98 2.13; Cu -4.27 -1.51 -1.03; Cu -0.44 3.58 -2.94; Cu 3.32 1.37 -3.01; Cu 4.58 0.67 -1.02; O -3.53 -0.82 3.23; O -1.01 3.66 3.20; O 4.03 -0.06 3.04; O -0.31 -1.91 4.67; Cu 0.82 -0.07 -5.02; O 0.38 0.63 5.11; Cu -4.21 1.39 -2.93; Cu -1.72 -0.07 -5.04; Cu -0.45 2.11 -5.01; Cu 4.59 -0.81 -3.00; Cu -0.45 -2.27 -5.07; Cu -5.52 0.59 -1.04; O 2.24 2.48 4.73; Cu 2.08 2.11 -5.06; Cu 2.10 -2.26 -5.05; O -2.78 2.46 4.72; Cu 3.36 -0.07 -5.07; Si 1.30 1.75 5.82; Cu -2.98 2.12 -5.04; Cu -2.97 -2.26 -5.02; Cu -5.55 -0.85 -2.99; Si -4.91 -0.53 4.01; Si -1.22 -2.62 5.81; Cu -4.25 -0.08 -5.01; Si 5.21 -0.52 4.04; O -6.05 -0.10 2.94; O -4.71 0.67 5.07; O -2.17 -1.51 6.49; O 0.33 2.86 6.49; Cu -0.44 0.65 -7.09; Si -3.76 1.75 5.80; O 2.88 -1.50 6.46; Cu 0.82 -1.53 -7.10; O 2.24 1.04 6.92; Cu 2.08 0.65 -7.11; Cu -1.71 -1.53 -7.10; O 5.41 0.64 5.14; O -2.84 1.02 6.90; O -0.25 -3.34 6.88; Cu 0.82 2.84 -7.11; Cu -2.98 0.65 -7.10; Cu 5.88 -0.06 -5.01; Cu -1.71 2.85 -7.09; Si -2.34 -0.35 7.60; Cu 3.35 -1.53 -7.12; Cu -0.45 -3.73 -7.12; Si 2.72 -0.35 7.60; O -0.91 -0.08 8.30; Cu -4.24 -1.53 -7.10; Cu -6.77 -0.09 -5.07; Cu 4.62 0.66 -7.10; Si 0.20 4.04 7.59; O 1.61 -0.83 8.66; Cu -5.50 0.65 -7.10; Cu -0.44 -0.80 -9.17; O 4.15 -0.10 8.30; Cu 0.81 1.38 -9.17; O -3.44 -0.83 8.68; Cu -1.70 1.38 -9.14; Si 0.18 -0.58 9.39; O -0.91 3.57 8.67; Cu 2.09 -0.81 -9.19; Cu 0.83 -2.99 -9.15; Cu -2.97 -0.81 -9.18; Cu -1.72 -2.99 -9.17; Cu 3.36 1.39 -9.15; Cu -0.44 3.57 -9.18; Cu -4.24 1.38 -9.17; O -5.95 -0.10 8.29; Cu 4.62 -0.80 -9.17; O -0.30 -1.90 10.19; O 0.37 0.59 10.53; Si -4.87 -0.58 9.39; O 2.23 2.48 10.19; Cu -5.50 -0.80 -9.17; Si 5.24 -0.58 9.39; O -2.82 2.48 10.19; Cu 0.81 -0.07 -11.25; Cu -1.69 -0.05 -11.23; Cu -0.44 -2.28 -11.18; Cu -0.46 2.09 -11.26; O -4.68 0.59 10.53; Cu 2.09 2.10 -11.18; Cu 2.07 -2.29 -11.27; Cu 3.37 -0.05 -11.23; Cu -2.97 2.10 -11.18; Cu 0.55 2.33 11.55; O 5.43 0.59 10.53; Cu -2.99 -2.29 -11.27; Cu -1.97 -2.05 11.55; Cu -4.24 -0.07 -11.25; Cu -0.84 0.08 11.99; Cu 1.76 0.05 11.90; Cu 0.55 -2.14 11.92; Cu 3.08 -2.05 11.55; Cu -1.98 2.24 11.92; Cu -3.29 0.05 11.90; Cu 3.08 2.24 11.92; Cu 5.87 -0.07 -11.25; Cu 4.22 0.08 11.99; Cu -0.77 4.43 11.90; Cu -6.74 -0.05 -11.23; Cu -5.90 0.08 11.99"}, "run_times": ["relaxations with the learned potential PET-MAD, which propose the guest's sites, 3 runs (108 to 138 atoms): 149 to 511 s each on 16 vCPUs (AMD EPYC).", "r²SCAN relaxation, 16 runs (108 to 139 atoms): 102 to 912 s each on 8 vCPUs (AMD EPYC, Intel Xeon).", "r²SCAN single point, with a search for lower electronic states, in the DFT code, 8 runs (108 to 139 atoms): 42 to 49 s each on one H200.", "r²SCAN single point, with a search for lower electronic states, in the DFT code, 4 runs (108 to 138 atoms): 425 to 3,525 s each on 16 vCPUs (AMD EPYC, Intel Xeon).", "PBEsol stresses of the perfect crystal, for its lattice, in the DFT code (1 atoms): 4 s on 16 vCPUs (AMD EPYC).", "PBEsol single point, with a search for lower electronic states, in the DFT code, 2 runs (108 to 138 atoms): 313 to 456 s each on 16 vCPUs (AMD EPYC, Intel Xeon).", "PBEsol single point, with a search for lower electronic states, in the DFT code (108 atoms): 24 s on one H200.", "RPBE stresses of the perfect crystal, for its lattice, in the DFT code (1 atoms): 5 s on 16 vCPUs (AMD EPYC).", "RPBE single point, with a search for lower electronic states, in the DFT code, 2 runs (108 to 138 atoms): 338 to 612 s each on 16 vCPUs (AMD EPYC).", "RPBE single point, with a search for lower electronic states, in the DFT code, 3 runs (108 to 138 atoms): 30 to 48 s each on one H200.", "PBEsol single point, with a search for lower electronic states, in the DFT code, 4 runs (138 atoms): 28 to 45 s each on one H100.", "r²SCAN relaxation, 5 runs (138 to 139 atoms): 218 to 445 s each on 16 vCPUs (AMD EPYC, Intel Xeon).", "r²SCAN relaxation (138 atoms): 14 s on one H200.", "RPBE single point, with a search for lower electronic states, in the DFT code, 2 runs (138 atoms): 44 to 49 s each on one H100."]}